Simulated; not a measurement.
{"material": "amorphous SiO₂/largely crystalline HfO₂ with an oxide layer of 75% Ho and 25% Ba", "family": "dipole layers between amorphous silica and largely crystalline hafnia", "design": {"dopant": "Ba", "codopant": "Ho", "share": 75}, "added_cations_1e14_per_cm2": {"Ba": 1.81, "Ho": 5.44}, "method": "Learned potentials made this structure. NEP89 quenched the two films, and PET-MAD relaxed them, and then, with every mass set to 25 u, melted the middle of the stack at 5000 K, held it at 3200 K for 4.5 ps, cooled it to 1400 K in 9 ps and then to 100 K, and relaxed it. r²SCAN in our DFT code at 500 eV (PAW, Γ point, dipole correction) then relaxed it for up to 12 steps, towards 0.12 eV/Å. Atoms tagged 0 stayed where the potentials put them, and those tagged 2 moved as one body. The undoped stacks' and crystalline oxides' values were calculated beforehand in our DFT code, with the same PAW files. A threshold shift is the vacuum step of a blank, which is the same stack with a layer of HfO₂, less this stack's. The learned potential is poor for open 4f shells, so it melted Y in place of Ho, and only the DFT relaxation tells the two apart. There Ho is trivalent, with its 4f electrons held in the core, so their levels are left out of the gap.", "check_against_measurements": "This method missed its check: for six elements, differences between mean shifts were 0.32 V off, where 0.25 was allowed and predicting no change gives 0.44. That supports a large change's direction, and not its size. The other quantities are unchecked. No measured shift was compared for Ba. No measured shift was compared for Ho.", "limits": "There is no silicon channel, gate metal or fixed charge, and the layer was put at the interface by hand. The potentials have no explicit long-range electrostatics. PET-MAD's energies favour large dipoles more than r²SCAN's do, so it probably exaggerates differences between layers. The slab's free faces can set its gap. The melt's height is fixed by an assumed volume for each oxide, which the added thickness mostly repeats.", "note": "This is one small glass. Its step scatters from glass to glass by 0.6 to 1.2 V, depending on the layer, so only the mean of many is a prediction. A state's shares are as our DFT code divides it among the atoms, and another division would give other shares.", "caution": "Some of these results are doubtful; see the notes after them.", "zero_of_the_shifts": "The blank only adds HfO₂ to HfO₂, which should shift nothing, yet its vacuum step lies 0.26 ± 0.05 V from that of the stack with no layer, for an unknown cause. So the zero of these shifts is unsure by about that much, and those from the blank were mostly more negative than the measured ones.", "threshold_shift_of_all_cells_V": {"mean": -0.553, "standard_error": 0.078, "cells": 128, "mean_from_the_stack_with_no_layer": -0.289}, "r2SCAN": {"vacuum_step_hafnia_less_silica_eV": -2.118, "slab_gap_eV": 4.116, "highest_filled_state_shares": {"O": 0.95, "Si": 0.03, "Hf": 0.0, "Ho": 0.02, "Ba": 0.0}, "lowest_empty_state_shares": {"O": 0.42, "Si": 0.0, "Hf": 0.57, "Ho": 0.01, "Ba": 0.0}, "threshold_shift_V": 0.473, "largest_force_left_eV_per_angstrom": 0.032, "dopants": {"Ba": {"effective_coordination_number": 6.49, "oxygen_bond_angstrom": 2.726, "share_of_its_oxygens_on_Si": 0.64, "share_of_its_oxygens_on_Hf": 0.21}, "Ho": {"effective_coordination_number": 4.9, "oxygen_bond_angstrom": 2.239, "share_of_its_oxygens_on_Si": 0.18, "share_of_its_oxygens_on_Hf": 0.73}}, "Si_O_Si_bridges": 47, "oxygens_on_one_Si": 4, "O_O_bonds": 0}, "structure_from_the_learned_potentials": {"cell_angstrom": [10.5, 10.5, 29.0], "elements": "O Si Si O O Si Si O O Si O O Si O O O O O Si O O O O O O O O O Si O O Si O O O Si Si O O O Si O O O Si O O Si O O Si Si Si O Si O O O O Si O O Si Si Si O Si Si O O O O O O Hf O Hf Hf O O O O Hf Hf O Hf O O O O O O Hf Hf O O Hf Hf O O Hf O O Hf Hf O O O O Hf Hf O O Hf O O Hf O O O O O Hf O O Hf O Hf O Hf O O O O Hf O O O Hf O O O O Hf O Ho Ho Ba O O O O O O Ho Ho O O O Ba O Ho Ho", "tags": "0111010000010110100011110101010100000000111101111010001110010101110110011122112221212211122212112211221222211112112111221212121112222212112211211111111111111111111", "positions_angstrom": [[0.079, 10.281, 7.492], [7.564, 3.1, 11.636], [6.87, 5.662, 10.243], [1.184, 3.57, 9.641], [1.404, 2.57, 7.288], [6.454, 3.192, 8.883], [5.028, 10.358, 6.856], [2.867, 2.865, 5.178], [10.083, 4.404, 7.512], [9.795, 4.608, 5.9], [2.537, 8.238, 8.26], [7.515, 2.667, 9.963], [1.362, 2.436, 5.667], [9.112, 8.017, 11.328], [4.633, 0.406, 10.886], [9.0, 10.304, 5.333], [7.541, 6.958, 9.579], [5.268, 10.115, 8.435], [1.043, 3.939, 8.088], [8.203, 4.44, 5.549], [8.68, 9.172, 8.988], [5.677, 6.198, 11.21], [0.896, 1.808, 11.606], [0.696, 9.372, 9.761], [4.459, 1.349, 6.553], [10.161, 10.134, 11.897], [0.972, 0.906, 5.276], [4.344, 8.304, 10.251], [0.024, 10.211, 5.855], [1.359, 4.323, 12.117], [4.045, 9.175, 6.323], [4.736, 2.043, 10.868], [6.815, 3.069, 7.332], [0.403, 8.743, 5.333], [2.076, 5.134, 7.693], [9.358, 0.05, 8.544], [3.682, 5.298, 7.915], [0.218, 3.483, 5.14], [10.279, 6.094, 5.45], [7.656, 1.917, 5.213], [4.231, 6.741, 10.709], [1.889, 6.549, 14.23], [7.89, 4.767, 11.114], [3.295, 2.728, 11.276], [0.621, 7.326, 6.073], [3.738, 5.721, 9.53], [5.902, 2.601, 11.9], [5.227, 9.658, 10.012], [6.705, 9.281, 10.618], [2.228, 7.192, 5.863], [0.208, 8.606, 11.169], [4.264, 2.882, 6.024], [7.805, 0.562, 6.078], [8.265, 0.832, 7.623], [9.954, 1.114, 11.261], [5.057, 2.47, 9.339], [6.247, 4.8, 9.045], [6.435, 10.212, 6.074], [4.238, 3.925, 7.281], [2.549, 7.602, 13.186], [4.31, 6.599, 7.162], [0.792, 7.137, 10.283], [3.308, 7.849, 6.872], [1.7, 3.134, 11.105], [1.072, 7.985, 8.916], [9.752, 1.097, 9.677], [7.058, 3.302, 5.761], [7.986, 8.376, 10.183], [3.336, 6.677, 12.082], [5.545, 3.432, 5.145], [0.199, 7.421, 7.658], [8.771, 1.954, 11.963], [1.932, 9.13, 18.97], [1.378, 4.0, 19.764], [4.178, 3.769, 22.334], [0.296, 3.772, 23.809], [3.165, 7.406, 18.451], [2.965, 3.471, 18.749], [5.593, 5.524, 21.852], [3.064, 5.519, 22.046], [2.738, 0.268, 23.857], [7.321, 1.522, 18.514], [6.842, 2.018, 23.435], [10.449, 5.461, 19.619], [8.315, 5.519, 22.047], [6.842, 9.018, 23.435], [4.061, 5.197, 18.271], [1.257, 6.583, 18.495], [4.456, 4.104, 15.204], [7.987, 7.268, 23.859], [5.547, 3.772, 23.807], [5.591, 2.022, 21.849], [3.681, 2.123, 15.897], [1.593, 9.017, 23.436], [3.051, 0.299, 16.475], [9.412, 3.736, 20.199], [1.592, 5.518, 23.437], [4.179, 7.269, 22.336], [9.634, 7.26, 20.18], [2.212, 2.278, 14.562], [1.592, 2.018, 23.435], [0.297, 0.272, 23.808], [3.316, 6.835, 16.54], [9.43, 3.769, 22.335], [9.429, 7.271, 22.335], [0.296, 7.274, 23.811], [0.342, 2.023, 21.851], [5.237, 1.201, 15.093], [9.879, 0.304, 20.181], [5.128, 5.729, 16.447], [5.52, 5.515, 19.703], [3.065, 9.018, 22.047], [7.153, 9.736, 16.309], [8.094, 3.55, 17.863], [7.988, 0.268, 23.857], [2.214, 3.38, 16.934], [8.551, 0.439, 17.036], [4.413, 3.66, 20.242], [2.737, 7.266, 23.859], [3.064, 2.021, 22.046], [5.953, 7.29, 15.581], [8.314, 9.02, 22.047], [3.334, 0.099, 18.511], [2.738, 3.768, 23.86], [9.265, 9.189, 18.029], [9.428, 0.27, 22.334], [4.52, 0.459, 20.11], [5.78, 2.033, 19.689], [6.328, 6.482, 18.162], [4.178, 0.27, 22.334], [5.546, 0.273, 23.807], [0.343, 5.524, 21.852], [8.314, 2.02, 22.045], [5.546, 7.272, 23.81], [10.489, 8.995, 19.584], [0.343, 9.022, 21.851], [0.462, 4.474, 14.98], [4.43, 2.07, 18.032], [6.843, 5.518, 23.436], [5.593, 9.022, 21.852], [4.194, 7.052, 20.151], [6.767, 3.9, 19.383], [7.988, 3.768, 23.859], [0.211, 2.15, 19.785], [8.27, 2.368, 16.109], [6.6, 2.969, 14.795], [0.28, 2.586, 15.988], [1.284, 10.443, 13.969], [7.712, 3.716, 13.226], [10.13, 0.493, 15.831], [1.215, 8.297, 12.478], [9.509, 5.073, 17.844], [6.76, 4.403, 16.55], [3.402, 8.745, 13.946], [7.842, 7.668, 16.81], [0.718, 6.23, 16.222], [2.004, 1.565, 19.115], [4.354, 8.975, 17.847], [9.848, 2.222, 17.997], [9.535, 5.698, 12.998], [9.455, 7.102, 15.565], [4.881, 9.335, 15.657], [2.445, 4.424, 13.909]]}, "structure_after_r2SCAN": {"cell_angstrom": [10.5, 10.5, 29.0], "elements": "O Si Si O O Si Si O O Si O O Si O O O O O Si O O O O O O O O O Si O O Si O O O Si Si O O O Si O O O Si O O Si O O Si Si Si O Si O O O O Si O O Si Si Si O Si Si O O O O O O Hf O Hf Hf O O O O Hf Hf O Hf O O O O O O Hf Hf O O Hf Hf O O Hf O O Hf Hf O O O O Hf Hf O O Hf O O Hf O O O O O Hf O O Hf O Hf O Hf O O O O Hf O O O Hf O O O O Hf O Ho Ho Ba O O O O O O Ho Ho O O O Ba O Ho Ho", "tags": "0111010000010110100011110101010100000000111101111010001110010101110110011122112221212211122212112211221222211112112111221212121112222212112211211111111111111111111", "positions_angstrom": [[0.079, 10.281, 7.492], [7.604, 3.12, 11.615], [6.873, 5.671, 10.228], [1.212, 3.566, 9.639], [1.404, 2.57, 7.288], [6.473, 3.194, 8.881], [5.028, 10.358, 6.856], [2.867, 2.865, 5.178], [10.083, 4.404, 7.512], [9.795, 4.608, 5.9], [2.537, 8.238, 8.26], [7.546, 2.681, 9.955], [1.362, 2.436, 5.667], [9.096, 8.039, 11.318], [4.647, 0.397, 10.897], [9.0, 10.304, 5.333], [7.524, 6.97, 9.557], [5.268, 10.115, 8.435], [1.043, 3.939, 8.088], [8.203, 4.44, 5.549], [8.684, 9.167, 8.973], [5.684, 6.194, 11.212], [0.953, 1.778, 11.568], [0.712, 9.377, 9.75], [4.459, 1.349, 6.553], [10.155, 10.142, 11.875], [0.972, 0.906, 5.276], [4.351, 8.301, 10.257], [0.024, 10.211, 5.855], [1.393, 4.296, 12.112], [4.045, 9.175, 6.323], [4.774, 2.032, 10.871], [6.815, 3.069, 7.332], [0.403, 8.743, 5.333], [2.076, 5.134, 7.693], [9.358, 0.05, 8.544], [3.682, 5.298, 7.915], [0.218, 3.483, 5.14], [10.279, 6.094, 5.45], [7.656, 1.917, 5.213], [4.237, 6.736, 10.704], [1.805, 6.561, 14.18], [7.91, 4.785, 11.082], [3.341, 2.728, 11.276], [0.621, 7.326, 6.073], [3.748, 5.714, 9.531], [5.946, 2.582, 11.902], [5.229, 9.655, 10.004], [6.708, 9.288, 10.611], [2.228, 7.192, 5.863], [0.197, 8.614, 11.143], [4.264, 2.882, 6.024], [7.805, 0.562, 6.078], [8.265, 0.832, 7.623], [9.987, 1.126, 11.243], [5.093, 2.453, 9.343], [6.247, 4.798, 9.044], [6.435, 10.212, 6.074], [4.238, 3.925, 7.281], [2.522, 7.596, 13.153], [4.31, 6.599, 7.162], [0.754, 7.133, 10.271], [3.308, 7.849, 6.872], [1.748, 3.119, 11.091], [1.072, 7.982, 8.912], [9.756, 1.102, 9.668], [7.058, 3.302, 5.761], [7.98, 8.381, 10.164], [3.325, 6.667, 12.068], [5.545, 3.432, 5.145], [0.199, 7.421, 7.658], [8.834, 2.001, 11.946], [1.872, 9.126, 18.864], [1.313, 3.981, 19.649], [4.107, 3.739, 22.22], [0.226, 3.742, 23.695], [3.098, 7.396, 18.334], [2.905, 3.456, 18.644], [5.523, 5.494, 21.738], [2.993, 5.489, 21.932], [2.667, 0.238, 23.743], [7.265, 1.505, 18.404], [6.771, 1.988, 23.321], [10.381, 5.437, 19.503], [8.244, 5.49, 21.933], [6.772, 8.988, 23.321], [4.038, 5.158, 18.158], [1.168, 6.606, 18.405], [4.429, 4.093, 15.101], [7.916, 7.238, 23.744], [5.476, 3.742, 23.693], [5.52, 1.992, 21.735], [3.653, 2.126, 15.804], [1.522, 8.987, 23.322], [3.017, 0.296, 16.358], [9.346, 3.704, 20.085], [1.522, 5.488, 23.323], [4.109, 7.24, 22.222], [9.553, 7.234, 20.072], [2.153, 2.303, 14.506], [1.522, 1.988, 23.321], [0.226, 0.242, 23.694], [3.229, 6.761, 16.458], [9.359, 3.739, 22.221], [9.358, 7.241, 22.221], [0.225, 7.244, 23.697], [0.271, 1.993, 21.737], [5.198, 1.21, 14.988], [9.828, 0.268, 20.07], [5.089, 5.724, 16.35], [5.466, 5.498, 19.588], [2.994, 8.988, 21.933], [7.102, 9.738, 16.191], [8.031, 3.523, 17.751], [7.917, 0.238, 23.743], [2.167, 3.402, 16.832], [8.515, 0.432, 16.911], [4.349, 3.636, 20.139], [2.667, 7.236, 23.745], [2.993, 1.991, 21.932], [5.886, 7.313, 15.515], [8.244, 8.99, 21.933], [3.271, 0.075, 18.387], [2.668, 3.738, 23.746], [9.216, 9.178, 17.911], [9.358, 0.24, 22.22], [4.452, 0.436, 19.99], [5.716, 2.011, 19.571], [6.291, 6.478, 18.067], [4.107, 0.24, 22.22], [5.475, 0.243, 23.693], [0.273, 5.494, 21.738], [8.244, 1.99, 21.931], [5.475, 7.242, 23.696], [10.425, 8.956, 19.466], [0.272, 8.992, 21.737], [0.413, 4.485, 14.922], [4.38, 2.065, 17.92], [6.772, 5.488, 23.322], [5.522, 8.992, 21.738], [4.111, 7.014, 20.039], [6.694, 3.877, 19.26], [7.918, 3.738, 23.745], [0.152, 2.119, 19.67], [8.203, 2.358, 16.005], [6.557, 2.984, 14.689], [0.24, 2.598, 15.903], [1.311, 10.465, 13.902], [7.742, 3.748, 13.195], [10.096, 0.511, 15.718], [1.219, 8.318, 12.435], [9.482, 5.02, 17.725], [6.713, 4.396, 16.439], [3.391, 8.723, 13.917], [7.76, 7.696, 16.711], [0.627, 6.224, 16.147], [1.945, 1.552, 18.989], [4.29, 8.952, 17.717], [9.794, 2.185, 17.886], [9.581, 5.719, 12.901], [9.378, 7.097, 15.506], [4.871, 9.374, 15.549], [2.399, 4.45, 13.922]]}, "notes_on_the_results": {"known_limit": "Where our DFT code holds a lanthanide's 4f shell in the core, it uses pslibrary's PAW files with an added f projector. That projector was set by agreement with VASP, so a repeat in VASP isn't wholly independent. "}, "run_times": ["melt and quench of 2 cells with the learned potential PET-MAD, 64 runs (163 atoms): 2,783 to 5,676 s each on 4 vCPUs (AMD EPYC, Intel Xeon).", "r²SCAN relaxation in our DFT code, 128 runs (163 atoms): 131 to 1,271 s each on 16 vCPUs (AMD EPYC, Intel Xeon).", "HSE06 single point in our DFT code, 4 runs (163 atoms): 660 to 1,453 s each on 16 vCPUs (Intel Xeon)."]}